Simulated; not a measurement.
{"formula": "Ca3Au4In", "space_group": "R-3m", "property": "orbital make-up of the electronic states", "method": {"name": "r²SCAN, with Löwdin's projections of the states", "program": "our DFT code", "known_error": "In our tests on 61 crystals, our DFT code and VASP agreed within 0.05 eV on a centre and 1 point on a share nine times in ten, but another choice of orbitals often changes a share by 10 to 60% of itself, and typically moves a centre by 0.1 eV, or by 0.3 for an early metal's d and 0.7 for a metal's p."}, "notes": ["Our DFT code projects the states on free atoms' orbitals, made orthogonal by Löwdin's method, and our own script averages over energy, so counts and shares are approximate.", "A shell's centre is the mean energy of the middle 80% of its filled states, over all its element's atoms, and its marks are the means around their 10% and 90% points. Its count includes its share of the bonds, so a formally empty shell has one too.", "Energies are from the Fermi level, and states are counted down to −12 eV, or −17 for In 5s and In 5p. A shell may have gaps between its marks, so its centre is a mean and needn't be a level. Weight in a distant band can pull a mark far out, and the centre too.", "Densities of states are of both spins, and are converged to about 5%, except beside narrow peaks and in dips. Those at the Fermi level are averaged over about 0.1 eV, so beside a steep edge they take in its tail.", "The rest of the states lies in shells that aren't named, such as most elements' outer s, or in no orbital, as between the atoms. Most metals' empty p shells aren't projected on, so their neighbours' counts and shares take in part of that weight.", "The empty d shell of Ca is projected on for the shares, and not for the counts.", "The d shell of Ca is wide enough to take in part of the neighbours' states, so its weight at the Fermi level can be too high.", "These states are calculated without spin–orbit coupling, which would split Au 5d and In 5p."], "values": {"filled_shells": {"Au 5d": {"electrons_per_atom": 9.8, "centre_eV": -4.62, "lower_mark_eV": -5.3, "upper_mark_eV": -3.8}, "In 5s": {"electrons_per_atom": 1.6, "centre_eV": -5.19, "lower_mark_eV": -7.7, "upper_mark_eV": -1.3}, "In 5p": {"electrons_per_atom": 2.7, "centre_eV": -2.67, "lower_mark_eV": -5.7, "upper_mark_eV": -0.2}}, "states_at_the_fermi_level_per_eV_per_atom": 0.4, "mean_states_per_eV_per_atom_in_ranges_from_the_fermi_level": {"−1.5 to 0 eV": 0.3, "−0.3 to 0 eV": 0.42, "0 to 0.3 eV": 0.45, "0 to 1.5 eV": 0.43}, "shares_at_the_fermi_level_percent": {"Ca 3d": 37, "In 5p": 24, "Au 5d": 6, "In 5s": 1, "the rest": 32}, "states_at_the_fermi_level_per_eV_per_atom_of_its_element": {"Ca 3d": 0.39, "Au 5d": 0.045, "In 5s": 0.037, "In 5p": 0.77}}, "structure": {"cell": {"a": 5.034, "c": 24.601}, "sites": [["Ca", "3a", 0, 0, 0], ["Ca", "6c", 0, 0, 0.245], ["Au", "6c", 0, 0, 0.123], ["Au", "6c", 0, 0, 0.3742], ["In", "3b", 0, 0, 0.5]], "relaxed_in": "r²SCAN", "starting_structure": "a calculated one from the Alexandria database"}, "ground_state": {"method": "r²SCAN", "program": "our DFT code", "energy_above_hull_meV_per_atom": 56, "magnetic_order": "none"}, "notes_on_the_results": {"notes": ["Within 1.5 eV of the Fermi level the density of states, per eV and atom and averaged over about 0.1 eV, is highest (0.50) at +1.10 eV. Within 1.5 eV of the Fermi level it is lowest (0.15) at the lower end of that range."]}, "run_times": {"this_property": ["Our DFT code, r²SCAN single point with density of states, 2 runs (8 atoms, 8×8×8 k-mesh, 15×15×15 k-mesh for the density of states): 25 to 27 s each on 16 vCPUs (AMD EPYC).", "Of these, the runs added for the analysis of the shells (methods run: r²SCAN) used 6.7 vCPU-minutes.", "Of these, the runs added for the analysis of the Fermi level (methods run: r²SCAN) used 7.2 vCPU-minutes.", "A calculation may also rest on runs that weren't added for it."]}}